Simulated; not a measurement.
{"formula": "La5AsS4", "space_group": "I4/mmm", "property": "electric field gradients and quadrupole couplings", "method": {"name": "r²SCAN+rVV10", "program": "dft", "known_error": "In our tests on 74 crystals, 83 quadrupole couplings of various elements lay typically 10% from the measured ones, and within 25% four times in five, though small ones can be far off."}, "notes": ["The gradients are for atoms at rest. Vzz is the tensor's principal value of largest size. A coupling is the size of eQVzz/h, for the isotope's tabulated quadrupole moment Q (Stone, IAEA, INDC(NDS)-0833, 2021). A site's number counts its element's sites in the structure's order."], "structure": {"cell": {"a": 4.195, "c": 29.65}, "sites": [["La", "2a", 0, 0, 0], ["La", "4e", 0, 0, 0.2007], ["La", "4e", 0, 0, 0.3983], ["As", "2b", 0, 0, 0.5], ["S", "4e", 0, 0, 0.101], ["S", "4e", 0, 0, 0.2994]], "relaxed_in": "r²SCAN+rVV10", "starting_structure": "a calculated one from the Alexandria database"}, "values": {"sites": {"La1": {"Vzz_1e21_V_per_m2": 11.3, "asymmetry": 0.0, "isotope": "139La", "quadrupole_coupling_size_MHz": 56.3, "highest_NQR_line_MHz": 12.1}, "La2": {"Vzz_1e21_V_per_m2": -1.91, "asymmetry": 0.0, "isotope": "139La", "quadrupole_coupling_size_MHz": 9.54, "highest_NQR_line_MHz": 2.04}, "La3": {"Vzz_1e21_V_per_m2": -3.97, "asymmetry": 0.0, "isotope": "139La", "quadrupole_coupling_size_MHz": 19.8, "highest_NQR_line_MHz": 4.24}, "As": {"Vzz_1e21_V_per_m2": 1.71, "asymmetry": 0.0, "Vzz_axis": "along c (towards a neighbouring La)", "isotope": "75As", "quadrupole_coupling_size_MHz": 12.9, "highest_NQR_line_MHz": 6.44}, "S1": {"Vzz_1e21_V_per_m2": -0.18, "asymmetry": 0.0, "isotope": "33S", "quadrupole_coupling_size_MHz": 0.305, "highest_NQR_line_MHz": 0.153}, "S2": {"Vzz_1e21_V_per_m2": -0.57, "asymmetry": 0.0, "isotope": "33S", "quadrupole_coupling_size_MHz": 0.953, "highest_NQR_line_MHz": 0.476}}}, "ground_state": {"method": "r²SCAN+rVV10", "program": "dft", "energy_above_hull_meV_per_atom": 8, "magnetic_order": "none"}, "notes_on_the_results": {"notes": ["By Löwdin's projections, As's p orbital along the axis of Vzz holds 1.30 electrons, and the two across it 1.30 each on average. These counts move charge from anions to cations, so they compare only between sites with like neighbours, and to about 0.03 electron. In our tests an imbalance of under 0.2 electron followed the gradient poorly.", "At La1, La2, La3, S1 and S2, a coarser mesh of k-points may change the gradient by up to a quarter, or by 0.04 × 10²¹ V/m² where it is small."]}, "run_times": {"this_property": ["r²SCAN+rVV10 single point with electric field gradients, 2 runs (10 atoms): 13 s (675 k-points) and 16 s (1,600 k-points) on 16 vCPUs (AMD EPYC).", "r²SCAN+rVV10 single point (10 atoms, 324 k-points): 25 s on 4 vCPUs (AMD EPYC).", "Together these used 9.4 vCPU-minutes."]}}